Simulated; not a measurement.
{"formula": "Ba2Sr3Sb4", "space_group": "P2_1/c", "property": "band gap under pressure", "method": {"name": "r²SCAN+rVV10, from cells of slightly less and more volume with the shape and atoms relaxed, at 0 K", "program": "dft", "known_error": "In our tests of r²SCAN on nine mostly stiff crystals without moments, the gap's dE/d ln V was on average 1.0 eV from the measured one and its dE/dP 7 meV per GPa, though a soft crystal's error per GPa can be many times that."}, "notes": ["The slopes leave out spin–orbit coupling, which can change them.", "The remaining notes are on the crystal's structure and ground state.", "Without spin–orbit coupling, a narrow gap in r²SCAN+rVV10 of a compound of Sb, Te, Hg or Tl can be too wide as well as too narrow."], "structure": {"cell": {"a": 9.361, "b": 8.828, "c": 8.778, "beta": 113.43}, "sites": [["Ba", "4e", 0.311, 0.182, 0.4521], ["Sr", "2a", 0, 0, 0], ["Sr", "4e", 0.2797, 0.6534, 0.2858], ["Sb", "4e", 0.0021, 0.1171, 0.6171], ["Sb", "4e", 0.3999, 0.5369, 0.6772]], "relaxed_in": "r²SCAN+rVV10", "starting_structure": "a guess, made by putting other elements into another crystal's structure, and relaxing or resizing it with learned potentials"}, "values": {"gap_slope_with_pressure_meV_per_GPa": -47.2, "gap_slope_with_log_volume_eV": 1.61, "least_direct_gap_slope_with_log_volume_eV": 1.71, "hydrostatic_bulk_modulus_GPa": 34.2}, "ground_state": {"method": "r²SCAN+rVV10", "program": "dft", "energy_above_hull_meV_per_atom": 0, "band_gap_eV": 0.51, "band_gap_with_spin_orbit_eV": 0.48, "magnetic_order": "none"}, "notes_on_the_results": {"notes": ["With 2% less and more volume (steps of 0.02 in ln V), and the shape and atoms relaxed, the pressure changes by +0.71 and −0.65 GPa, which is a bulk modulus of 34.2 GPa. Each 1% of volume changes a by 0.44%, b by 0.32% and c by 0.31%, and the angles too.", "The r²SCAN+rVV10 gap changes by −32 meV when squeezed and by +32 meV when stretched, so dE/d ln V is 1.61 eV and dE/dP is −47.2 meV per GPa.", "The least direct gap changes by −34 meV when squeezed and by +34 meV when stretched, so its dE/d ln V is 1.71 eV and its dE/dP is −49.9 meV per GPa."]}, "run_times": {"this_property": ["r²SCAN+rVV10 relaxation in a fixed cell, 7 runs (18 atoms, 72 k-points): from 22 s (1 step) to 54 s (5 steps) on 16 vCPUs (AMD EPYC), summing to 4.6 min.", "r²SCAN+rVV10 single point with band energies, 3 runs (18 atoms, 36 k-points, bands at 52 k-points): 25 to 28 s each on 16 vCPUs (AMD EPYC), summing to 78 s.", "Together these used 94 vCPU-minutes."]}}